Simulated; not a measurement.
{"formula": "PTeO5", "space_group": "Pnma", "property": "electric field gradients and quadrupole couplings", "method": {"name": "r²SCAN", "program": "dft", "known_error": "In our tests on 74 crystals, 83 quadrupole couplings of various elements lay typically 10% from the measured ones, and within 25% four times in five, though small ones can be far off."}, "notes": ["The gradients are for atoms at rest. Vzz is the tensor's principal value of largest size. A coupling is the size of eQVzz/h, for the isotope's tabulated quadrupole moment Q (Stone, IAEA, INDC(NDS)-0833, 2021). A site's number counts its element's sites in the structure's order.", "Spin–orbit coupling is left out, which can move the gradients at and beside Te. In our tests it moved some heavy elements' by next to nothing, and Bi's in Bi₂Se₃ by over half."], "caution": "Some of these results are doubtful; see the notes after them.", "values": {"sites": {"P": {"Vzz_1e21_V_per_m2": 0.88, "asymmetry": 0.27}, "Te": {"Vzz_1e21_V_per_m2": -18.4, "asymmetry": 0.23}, "O1": {"Vzz_1e21_V_per_m2": 20.5, "asymmetry": 0.13, "Vzz_axis": "along a", "isotope": "17O", "quadrupole_coupling_size_MHz": 12.7, "highest_NQR_line_MHz": 3.8}, "O2": {"Vzz_1e21_V_per_m2": 13.0, "asymmetry": 0.28, "Vzz_axis": "at 19° to its shortest bond (to P)", "isotope": "17O", "quadrupole_coupling_size_MHz": 8.03, "highest_NQR_line_MHz": 2.37}, "O3": {"Vzz_1e21_V_per_m2": 12.1, "asymmetry": 0.24, "Vzz_axis": "at 18° to its shortest bond (to P)", "isotope": "17O", "quadrupole_coupling_size_MHz": 7.51, "highest_NQR_line_MHz": 2.23}, "O4": {"Vzz_1e21_V_per_m2": 12.4, "asymmetry": 0.36, "Vzz_axis": "at 19° to its shortest bond (to P)", "isotope": "17O", "quadrupole_coupling_size_MHz": 7.67, "highest_NQR_line_MHz": 2.25}}}, "structure": {"cell": {"a": 7.498, "b": 6.55, "c": 7.416}, "sites": [["P", "4c", 0.1276, 0.25, 0.1327], ["Te", "4c", 0.371, 0.25, 0.749], ["O", "4c", 0.1204, 0.25, 0.6756], ["O", "4c", 0.2964, 0.25, 0.0136], ["O", "4c", 0.4543, 0.25, 0.479], ["O", "8d", 0.1305, 0.0645, 0.259]], "relaxed_in": "r²SCAN", "starting_structure": "a calculated one from the Materials Project"}, "ground_state": {"method": "r²SCAN", "program": "dft", "energy_above_hull_meV_per_atom": 67, "magnetic_order": "none"}, "notes_on_the_results": {"notes": ["By Löwdin's projections, O1's p orbital along the axis of Vzz holds 1.34 electrons, and the two across it 1.85 each on average; O2's p orbital along the axis of Vzz holds 1.48 electrons, and the two across it 1.81 each on average; O4's p orbital along the axis of Vzz holds 1.49 electrons, and the two across it 1.80 each on average. These counts move charge from anions to cations, so they compare only between sites with like neighbours, and to about 0.03 electron. In our tests such counts followed large changes of a gradient, but not always those of about 10%.", "At P and Te, a coarser mesh of k-points may change the gradient by up to a quarter, or by 0.04 × 10²¹ V/m² where it is small.", "The remaining notes are on the crystal's structure and ground state.", "The ground state's Fermi level lies about 2.2 eV below a gap of about 1.6 eV, with 4 holes between them for every 28 atoms.", "By the formula's charges, its Te has a partly filled s shell, so in the real crystal those ions may split into two valences and open a gap. In our tests BaBiO₃, SrBiO₃ and BiO₂ were metals with one Bi site, but had gaps in lower forms with two."]}, "run_times": {"this_property": ["r²SCAN single point with electric field gradients, 2 runs (28 atoms): 13 s (160 k-points) and 19 s (300 k-points) on 16 vCPUs (AMD EPYC).", "r²SCAN single point (28 atoms, 250 k-points): 22 s on 16 vCPUs (AMD EPYC).", "Together these used 14 vCPU-minutes."]}}